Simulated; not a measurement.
{"formula": "WNi2Pd5", "space_group": "Pbam", "property": "magnetic ground state among collinear orders", "method": {"name": "r²SCAN", "program": "dft", "known_error": "On metals of V to Ni other than oxides and halides in our tests, it told rightly whether a magnet has a net moment or is an antiferromagnet in 82 of 96, made strong magnets' net moments 14% too large on average, and gave moments to 13 of 22 that have no magnetic order. Its competing phases and elements may have used any of our builds. Put on one zero, their energies agreed within 0.13 meV per atom in nine of ten, but about one magnetic run in fifty ended in another state."}, "notes": ["The values leave out spin–orbit coupling."], "structure": {"cell": {"a": 5.434, "b": 10.825, "c": 3.775}, "sites": [["W", "2a", 0, 0, 0], ["Ni", "4h", 0.2406, 0.1176, 0.5], ["Pd", "2c", 0, 0.5, 0], ["Pd", "4g", 0.0087, 0.2434, 0], ["Pd", "4h", 0.2463, 0.878, 0.5]], "relaxed_in": "r²SCAN", "starting_structure": "a calculated one from the Alexandria database"}, "values": {"magnetic_order": "none", "kind_of_order_is_decided_in_this_method": true, "net_moment_μB_per_formula_unit": 0.0}, "ground_state": {"method": "r²SCAN", "program": "dft", "energy_above_hull_meV_per_atom": 75}, "notes_on_the_results": {"notes": ["No lower state came from starting with parallel or opposed spins."]}}